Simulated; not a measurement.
{"formula": "LiSr2(CN2)Br3", "space_group": "Fd-3m", "property": "point defect", "of": {"defect": "Na on Sr's site"}, "method": {"name": "HSE06 supercell at one k-point, with the atoms held where r²SCAN left them after a search in PBEsol, and corrected for its size", "program": "VASP 6.6.1, with our DFT code for the band gap and the permittivities, and pydefect 0.10.1 for the correction", "known_error": "Only two deep acceptors' levels were checked, which were 0.06 and 0.13 eV deeper than measured; it binds localised holes less deeply than our study in r²SCAN, by up to 2 eV in the widest gaps."}, "notes": ["Charges from +1 to −1 were calculated, in a supercell of 72 atoms whose images lie 10.3 Å apart. There, at one mean-value k-point, away from Γ, VASP relaxed eight defect structures with PBEsol, and then, with r²SCAN, the best at each charge that the defect held. A relaxation stops, often at its first step in the second functional, once it is predicted to gain under 4 meV more in the first or 8 meV in the second, and that gain is counted. One that runs out of steps may have up to 50 meV left. The size correction (after Kumagai and Oba) uses a static permittivity of 12.5.", "The remaining notes are on the crystal's structure and ground state.", "The gap in r²SCAN is typically 20 to 30% too narrow, by our tests."], "caution": "Some of these results are doubtful; see the notes after them.", "values": {"stable_charges": null, "transition_levels": null}, "structure": {"origin_choice": 2, "cell": {"a": 14.632}, "sites": [["Li", "16c", 0, 0, 0], ["Sr", "32e", 0.2783, 0.2783, 0.2783], ["C", "16d", 0.5, 0.5, 0.5], ["N", "32e", 0.4517, 0.4517, 0.4517], ["Br", "48f", 0.3211, 0.125, 0.125]], "relaxed_in": "r²SCAN", "starting_structure": "a calculated one from the Materials Project"}, "ground_state": {"method": "r²SCAN", "program": "our DFT code", "energy_above_hull_meV_per_atom": 0, "magnetic_order": "none"}, "notes_on_the_results": {"notes": ["VASP then ran HSE06 on three of the defect's structures and on the perfect cell, with the atoms held. Those are the states that were stable in r²SCAN or might become so, and the hybrid hasn't tested any other charge. The valence-band top is the perfect cell's highest level, moved by r²SCAN's step from its k-point to the true top, and the gap of 5.2 eV is HSE06's by our DFT code.", "Its levels in HSE06 aren't settled, since not every run finished soundly.", "Counting from the valence-band top, the study from r²SCAN's energies, in the same gap, has (0/−1) at 1.28 eV. That study's energy at a charge of 0 isn't plain r²SCAN's, whose self-interaction tends to spread a carrier. The trapped hole's energy is taken from its orbital, as calculated in the same structure without that carrier.", "These further numbers aren't settled. By HSE06's own states, at 0 and −1, (0/−1) lies 0.63 eV above the valence-band top."]}, "run_times": {"this_property": ["Our DFT code, r²SCAN single point (36 atoms, 16 k-points): 15 s on 4 vCPUs (Intel Xeon).", "Our DFT code, HSE06 single point (36 atoms, 2×2×2 k-mesh): 86 s on 16 vCPUs (Intel Xeon).", "Our DFT code, r²SCAN single point with band energies (36 atoms, 3×3×3 k-mesh, bands at 4 k-points): 48 s on 4 vCPUs (Intel Xeon).", "Our DFT code, r²SCAN DFPT Γ-point phonons, permittivity and Born charges with their ground state (36 atoms, 16 k-points, further k-points of its own for the field's response): 2.1 min on 16 vCPUs (Intel Xeon).", "pydefect, finite-size charge corrections, 15 runs: 2 to 6 s each on 4 vCPUs, summing to 48 s.", "Its runs, timed or not, include those on the perfect crystal, and the semilocal search for the defect's structures."]}}